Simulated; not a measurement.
{"material": "amorphous SiO₂/largely crystalline HfO₂ with an oxide layer of 50% Ce and 50% Ga", "family": "dipole layers between amorphous silica and largely crystalline hafnia", "design": {"dopant": "Ce", "codopant": "Ga", "share": 50}, "added_cations_1e14_per_cm2": {"Ce": 3.63, "Ga": 3.63}, "method": "Learned potentials made this structure. NEP89 quenched the two films, and PET-MAD relaxed them, and then, with every mass set to 25 u, melted the middle of the stack at 5000 K, held it at 3200 K for 4.5 ps, cooled it to 1400 K in 9 ps and then to 100 K, and relaxed it. r²SCAN at 500 eV (PAW, Γ point, dipole correction) then relaxed it for up to 12 steps, towards 0.12 eV/Å. Atoms tagged 0 stayed where the potentials put them, and those tagged 2 moved as one body. The undoped stacks' and crystalline oxides' values were calculated beforehand in the DFT code, with the same PAW files. A threshold shift is the vacuum step of a blank, which is the same stack with a layer of HfO₂, less this stack's.", "check_against_measurements": "This method missed its check: for six elements, differences between mean shifts were 0.32 V off, where 0.25 was allowed and predicting no change gives 0.44. That supports a large change's direction, and not its size. The other quantities are unchecked. No measured shift was compared for Ce. No measured shift was compared for Ga.", "limits": "There is no silicon channel, gate metal or fixed charge, and the layer was put at the interface by hand. The potentials have no explicit long-range electrostatics. PET-MAD's energies favour large dipoles more than r²SCAN's do, so it probably exaggerates differences between layers. The slab's free faces can set its gap. The melt's height is fixed by an assumed volume for each oxide, which the added thickness mostly repeats.", "note": "This is one small glass. Its step scatters from glass to glass by 0.6 to 1.2 V, depending on the layer, so only the mean of many is a prediction. A state's shares are as the DFT code divides it among the atoms, and another division would give other shares.", "zero_of_the_shifts": "The blank only adds HfO₂ to HfO₂, which should shift nothing, yet its vacuum step lies 0.26 ± 0.05 V from that of the stack with no layer, for an unknown cause. So the zero of these shifts is unsure by about that much, and those from the blank were mostly more negative than the measured ones. This layer's mean shift is negative from the blank and positive from the stack with no layer, so the calculation doesn't show which way it moves a threshold.", "threshold_shift_of_all_cells_V": {"mean": -0.253, "standard_error": 0.059, "cells": 126, "mean_from_the_stack_with_no_layer": 0.024}, "r2SCAN": {"vacuum_step_hafnia_less_silica_eV": -1.553, "slab_gap_eV": 0.83, "highest_filled_state_shares": {"O": 0.94, "Si": 0.0, "Hf": 0.05, "Ga": 0.0, "Ce": 0.01}, "lowest_empty_state_shares": {"O": 0.03, "Si": 0.0, "Hf": 0.0, "Ga": 0.0, "Ce": 0.97}, "threshold_shift_V": 0.164, "largest_force_left_eV_per_angstrom": 0.063, "dopants": {"Ce": {"effective_coordination_number": 5.79, "oxygen_bond_angstrom": 2.303, "share_of_its_oxygens_on_Si": 0.09, "share_of_its_oxygens_on_Hf": 0.91}, "Ga": {"effective_coordination_number": 3.83, "oxygen_bond_angstrom": 1.83, "share_of_its_oxygens_on_Si": 0.43, "share_of_its_oxygens_on_Hf": 0.57}}, "Si_O_Si_bridges": 41, "oxygens_on_one_Si": 14, "O_O_bonds": 0}, "structure_from_the_learned_potentials": {"cell_angstrom": [10.5, 10.5, 29.0], "elements": "O O O Si O O Si Si O O O O O O Si O O Si Si O O O Si O O Si Si Si Si O O O Si Si O O O O O O O O O Si O Si O O O O O O Si Si Si O Si O Si O Si O O Si O Si Si O O O O O O O Hf O O O Hf O O O Hf O O O O Hf Hf Hf O Hf Hf Hf O Hf Hf O Hf O Hf Hf O O O Hf Hf O O O O O Hf O O O Hf O O O Hf Hf O Hf O Hf Hf O O O O O O O O O Hf O O O O O O O O O O Ga O Ce O O O Ga Ga Ce Ce O O O O O Ce O O Ga", "tags": "0010101110110011100001100000111101010111100011001100110001111111000011002121222112111212221121211121112122122111121222122221211111122211222212121111111111111111111111", "positions_angstrom": [[1.993, 1.491, 8.83], [4.124, 2.274, 7.434], [2.516, 1.501, 14.865], [9.264, 4.665, 5.909], [9.13, 9.324, 10.414], [5.684, 2.677, 5.402], [4.496, 10.23, 9.48], [4.127, 2.44, 10.789], [7.98, 1.043, 10.092], [8.797, 4.752, 7.464], [7.636, 6.485, 15.739], [0.801, 5.962, 9.944], [2.145, 7.383, 7.894], [10.11, 0.345, 8.586], [6.441, 4.309, 11.041], [0.984, 10.171, 11.72], [3.448, 3.46, 9.722], [0.971, 0.713, 7.823], [4.201, 2.12, 5.828], [4.209, 0.537, 5.466], [8.827, 8.846, 5.919], [6.064, 8.766, 12.827], [8.693, 10.376, 9.22], [0.707, 1.694, 6.54], [6.186, 9.282, 5.898], [2.077, 8.446, 6.661], [9.853, 7.606, 6.229], [4.667, 9.713, 6.286], [4.709, 8.765, 11.98], [4.007, 4.188, 14.235], [3.911, 7.402, 12.214], [6.675, 4.377, 9.398], [0.854, 7.152, 8.858], [8.684, 2.355, 10.721], [7.365, 2.613, 7.533], [5.15, 3.429, 11.527], [4.688, 10.034, 7.875], [2.977, 10.052, 10.058], [0.165, 7.628, 11.941], [0.936, 8.528, 9.695], [2.914, 1.732, 11.638], [10.065, 7.369, 7.855], [2.804, 2.816, 5.255], [7.881, 3.848, 8.451], [4.907, 1.247, 9.971], [8.959, 8.517, 17.021], [1.689, 9.894, 7.266], [1.978, 3.761, 7.532], [9.887, 5.08, 12.02], [6.438, 5.776, 11.597], [3.549, 8.567, 5.986], [7.71, 10.076, 7.922], [2.513, 0.154, 11.482], [0.576, 6.063, 11.599], [2.926, 2.761, 8.401], [8.186, 3.61, 5.236], [1.425, 3.113, 6.146], [5.21, 9.124, 10.437], [8.934, 6.916, 14.792], [10.1, 4.349, 17.464], [6.04, 6.203, 15.69], [9.76, 2.131, 11.875], [3.638, 9.999, 12.58], [0.123, 8.944, 11.002], [9.304, 6.249, 5.493], [7.235, 2.443, 5.911], [7.643, 9.903, 6.312], [7.726, 0.898, 5.62], [9.051, 3.277, 9.447], [7.717, 3.894, 14.334], [0.268, 4.088, 5.576], [0.856, 7.983, 5.677], [8.232, 4.835, 23.711], [1.486, 6.892, 17.677], [1.688, 3.082, 23.335], [2.445, 9.502, 18.275], [8.23, 1.336, 23.707], [0.217, 10.083, 21.95], [9.603, 8.332, 22.236], [4.568, 1.585, 20.128], [3.009, 9.031, 15.254], [0.215, 3.084, 21.948], [6.373, 0.337, 16.625], [9.138, 7.133, 17.846], [9.561, 4.795, 20.133], [2.94, 10.09, 21.752], [6.608, 0.232, 18.92], [1.689, 10.083, 23.337], [1.689, 6.582, 23.331], [6.94, 6.583, 23.339], [8.12, 1.226, 15.97], [3.234, 3.099, 19.364], [4.355, 8.335, 22.234], [4.108, 10.454, 18.83], [2.983, 8.335, 23.703], [6.833, 9.146, 20.052], [8.391, 6.397, 19.512], [8.763, 8.35, 20.168], [6.936, 3.082, 23.336], [5.496, 6.414, 14.198], [0.01, 3.144, 19.18], [9.324, 3.618, 13.18], [0.54, 1.334, 23.763], [3.895, 4.295, 17.8], [2.983, 4.832, 23.702], [9.603, 1.333, 22.236], [0.914, 5.475, 16.362], [5.792, 8.337, 23.764], [5.465, 3.082, 21.946], [0.99, 8.211, 20.164], [9.739, 1.312, 20.151], [10.129, 2.85, 14.812], [3.217, 8.0, 16.875], [2.942, 6.585, 21.748], [2.565, 6.467, 15.385], [5.467, 6.585, 21.949], [4.35, 1.332, 22.236], [0.542, 4.836, 23.761], [9.607, 8.194, 15.549], [8.191, 10.083, 21.753], [6.938, 10.083, 23.336], [9.601, 4.834, 22.236], [8.233, 8.333, 23.709], [5.238, 5.67, 18.483], [0.542, 8.33, 23.762], [1.965, 6.552, 19.667], [3.392, 5.986, 13.632], [4.548, 4.61, 20.147], [6.574, 7.254, 19.252], [1.63, 1.874, 19.652], [5.987, 4.749, 16.416], [8.19, 6.583, 21.753], [0.217, 6.582, 21.942], [5.791, 4.833, 23.76], [7.08, 4.732, 18.942], [1.644, 4.521, 19.468], [4.354, 4.833, 22.232], [5.789, 1.332, 23.762], [2.936, 3.079, 21.749], [2.982, 1.335, 23.712], [5.073, 6.998, 16.73], [8.187, 3.087, 21.752], [4.785, 8.938, 20.088], [5.469, 10.084, 21.943], [9.797, 9.738, 17.762], [8.39, 7.155, 13.337], [0.463, 1.678, 17.361], [6.679, 7.054, 12.84], [6.191, 2.304, 17.4], [4.158, 3.044, 15.951], [3.562, 1.73, 17.791], [3.695, 6.945, 18.885], [4.8, 9.6, 17.226], [1.087, 2.232, 15.702], [9.306, 0.948, 17.283], [8.137, 3.661, 16.308], [6.798, 2.591, 19.544], [9.984, 5.673, 14.932], [5.161, 0.865, 15.114], [7.651, 3.324, 11.608], [8.621, 2.45, 18.334], [1.943, 3.828, 16.101], [0.771, 10.206, 19.565], [1.859, 5.602, 12.458], [7.494, 9.148, 16.839], [3.59, 0.058, 14.581]]}, "structure_after_r2SCAN": {"cell_angstrom": [10.5, 10.5, 29.0], "elements": "O O O Si O O Si Si O O O O O O Si O O Si Si O O O Si O O Si Si Si Si O O O Si Si O O O O O O O O O Si O Si O O O O O O Si Si Si O Si O Si O Si O O Si O Si Si O O O O O O O Hf O O O Hf O O O Hf O O O O Hf Hf Hf O Hf Hf Hf O Hf Hf O Hf O Hf Hf O O O Hf Hf O O O O O Hf O O O Hf O O O Hf Hf O Hf O Hf Hf O O O O O O O O O Hf O O O O O O O O O O Ga O Ce O O O Ga Ga Ce Ce O O O O O Ce O O Ga", "tags": "0010101110110011100001100000111101010111100011001100110001111111000011002121222112111212221121211121112122122111121222122221211111122211222212121111111111111111111111", "positions_angstrom": [[1.993, 1.491, 8.83], [4.124, 2.274, 7.434], [2.577, 1.379, 14.812], [9.264, 4.665, 5.909], [9.141, 9.313, 10.416], [5.684, 2.677, 5.402], [4.516, 10.221, 9.474], [4.154, 2.421, 10.785], [7.988, 1.03, 10.096], [8.797, 4.752, 7.464], [7.695, 6.338, 15.706], [0.814, 5.957, 9.933], [2.145, 7.383, 7.894], [10.11, 0.345, 8.586], [6.473, 4.282, 11.041], [1.014, 10.15, 11.727], [3.461, 3.441, 9.73], [0.971, 0.713, 7.823], [4.201, 2.12, 5.828], [4.209, 0.537, 5.466], [8.827, 8.846, 5.919], [6.095, 8.745, 12.816], [8.699, 10.366, 9.217], [0.707, 1.694, 6.54], [6.186, 9.282, 5.898], [2.077, 8.446, 6.661], [9.853, 7.606, 6.229], [4.667, 9.713, 6.286], [4.751, 8.728, 11.948], [4.031, 4.125, 14.166], [3.973, 7.353, 12.171], [6.684, 4.368, 9.403], [0.854, 7.152, 8.858], [8.71, 2.339, 10.7], [7.365, 2.613, 7.533], [5.184, 3.402, 11.524], [4.688, 10.034, 7.875], [3.0, 10.042, 10.053], [0.19, 7.612, 11.937], [0.942, 8.527, 9.695], [2.954, 1.703, 11.645], [10.065, 7.369, 7.855], [2.804, 2.816, 5.255], [7.881, 3.848, 8.451], [4.932, 1.233, 9.965], [9.027, 8.363, 16.995], [1.689, 9.894, 7.266], [1.978, 3.761, 7.532], [9.912, 5.06, 11.995], [6.477, 5.749, 11.593], [3.549, 8.567, 5.986], [7.71, 10.076, 7.922], [2.542, 0.129, 11.482], [0.597, 6.05, 11.58], [2.926, 2.761, 8.401], [8.186, 3.61, 5.236], [1.425, 3.113, 6.146], [5.241, 9.109, 10.414], [8.98, 6.785, 14.754], [10.156, 4.228, 17.412], [6.095, 6.063, 15.645], [9.822, 2.122, 11.823], [3.673, 9.946, 12.559], [0.135, 8.936, 11.005], [9.304, 6.249, 5.493], [7.235, 2.443, 5.911], [7.643, 9.903, 6.312], [7.726, 0.898, 5.62], [9.058, 3.265, 9.429], [7.776, 3.781, 14.31], [0.268, 4.088, 5.576], [0.856, 7.983, 5.677], [8.269, 4.667, 23.661], [1.548, 6.722, 17.641], [1.725, 2.914, 23.285], [2.486, 9.343, 18.23], [8.267, 1.167, 23.656], [0.254, 9.915, 21.899], [9.64, 8.164, 22.186], [4.631, 1.424, 20.08], [3.104, 8.902, 15.214], [0.252, 2.916, 21.898], [6.444, 0.195, 16.603], [9.204, 6.978, 17.818], [9.604, 4.62, 20.081], [2.976, 9.922, 21.702], [6.7, 0.096, 18.883], [1.726, 9.915, 23.287], [1.726, 6.413, 23.28], [6.976, 6.414, 23.288], [8.184, 1.083, 15.944], [3.302, 2.931, 19.301], [4.392, 8.167, 22.183], [4.134, 10.303, 18.778], [3.02, 8.167, 23.653], [6.883, 8.995, 20.001], [8.446, 6.241, 19.477], [8.838, 8.19, 20.117], [6.973, 2.914, 23.285], [5.545, 6.352, 14.17], [0.078, 2.984, 19.132], [9.396, 3.576, 13.147], [0.577, 1.166, 23.713], [3.965, 4.146, 17.752], [3.02, 4.664, 23.651], [9.64, 1.165, 22.186], [0.97, 5.348, 16.292], [5.829, 8.168, 23.713], [5.502, 2.914, 21.895], [1.084, 8.041, 20.145], [9.783, 1.144, 20.091], [10.195, 2.749, 14.76], [3.275, 7.856, 16.826], [2.978, 6.416, 21.697], [2.598, 6.355, 15.334], [5.504, 6.416, 21.899], [4.387, 1.164, 22.185], [0.579, 4.668, 23.711], [9.684, 8.034, 15.531], [8.228, 9.915, 21.702], [6.975, 9.915, 23.285], [9.638, 4.665, 22.186], [8.27, 8.165, 23.659], [5.287, 5.532, 18.447], [0.579, 8.162, 23.712], [2.026, 6.377, 19.616], [3.446, 5.927, 13.575], [4.622, 4.436, 20.096], [6.636, 7.087, 19.217], [1.704, 1.675, 19.595], [6.04, 4.594, 16.333], [8.226, 6.415, 21.703], [0.254, 6.414, 21.891], [5.828, 4.665, 23.71], [7.142, 4.562, 18.86], [1.707, 4.339, 19.418], [4.391, 4.665, 22.181], [5.826, 1.164, 23.712], [2.973, 2.91, 21.698], [3.019, 1.166, 23.661], [5.13, 6.843, 16.7], [8.224, 2.918, 21.701], [4.853, 8.794, 20.02], [5.506, 9.916, 21.892], [9.877, 9.592, 17.707], [8.423, 7.108, 13.323], [0.524, 1.57, 17.307], [6.712, 7.036, 12.822], [6.264, 2.171, 17.382], [4.221, 2.938, 15.877], [3.639, 1.574, 17.733], [3.753, 6.798, 18.86], [4.873, 9.455, 17.202], [1.154, 2.121, 15.644], [9.389, 0.802, 17.237], [8.21, 3.528, 16.271], [6.848, 2.46, 19.482], [10.018, 5.524, 14.853], [5.231, 0.745, 15.104], [7.69, 3.304, 11.603], [8.691, 2.31, 18.287], [2.007, 3.706, 16.073], [0.796, 10.024, 19.528], [1.885, 5.584, 12.432], [7.558, 8.987, 16.823], [3.662, -0.057, 14.55]]}, "run_times": ["melt and quench of 2 cells with the learned potential PET-MAD, 64 runs (166 atoms): 2,570 to 5,156 s each on 4 vCPUs (AMD EPYC, Intel Xeon).", "r²SCAN relaxation, 128 runs (166 atoms): 388 to 4,850 s each on 16 vCPUs (AMD EPYC, Intel Xeon).", "HSE06 single point, 4 runs (166 atoms): 879 to 1,239 s each on 16 vCPUs (AMD EPYC, Intel Xeon)."]}